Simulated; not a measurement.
{"formula": "NiCo2SiO4", "space_group": "Cm", "property": "phonon spectrum", "method": {"name": "harmonic phonons by finite displacements in r²SCAN+U", "program": "The DFT code for the forces and phonopy 4.13 for the dynamical matrices, with our own scripts for the force constants, their interpolation and the sums", "known_error": "In our tests of r²SCAN on magnetic insulators, mostly with a U, the highest optical frequency at Γ, without any longitudinal shift, was typically 1% from the measured one and at worst 35% (17 crystals), and the entropy, which lacks the spins' part, up to 22% too low (4). Those tests had phonopy's usual interpolation, and not this one, which hasn't been tested against measurement. It's least sure for the softest sound waves, which it can make too stiff or too soft, and so for the displacements, above all in layers, chains or molecules."}, "notes": ["The force constants are from frozen waves at 6 distinct wavevectors, on a superlattice that is at least 9 Å across. One further wave was calculated apart, and the interpolation doesn't use it.", "On a superlattice under 10 Å across the displacements may be off by 5% or more, since it has few of the long waves on which they rest.", "The sums over the modes are given whether or not the crystal survives to each temperature, and leave out anharmonicity, thermal expansion and the spins' part.", "An instability between the calculated wavevectors could be missed, as could a weak one to a uniform strain.", "The Debye temperature is that of a Debye spectrum with the same mean frequency, and can lie far from the usual one, which rests on the sound waves.", "Wavevectors q are in the reciprocal axes of the conventional cell.", "The remaining notes are on the crystal's structure and ground state.", "In our tests on oxides, the gap in r²SCAN with a U missed measured ones by 0.5 eV on average, and was about as often too wide as too narrow.", "r²SCAN+U can choose the wrong magnetic order, or give one to a crystal that really has none.", "With a U, an order of the d orbitals can distort a crystal far more than it really does."], "caution": "Some of these results are doubtful; see the notes after them.", "structure": {"cell": {"a": 6.549, "b": 6.372, "c": 5.204, "beta": 123.7}, "sites": [["Ni", "2a", 0, 0, 0], ["Co", "4b", 0.0847, 0.2164, 0.6304], ["Si", "2a", 0.5774, 0, 0.1342], ["O", "2a", 0.5216, 0, 0.4004], ["O", "2a", 0.8774, 0, 0.2982], ["O", "4b", 0.4594, 0.2029, 0.9044]], "relaxed_in": "r²SCAN+U (U = 2.4 eV on Ni and 2.3 eV on Co)", "starting_structure": "a calculated one from the Alexandria database"}, "values": {"has_imaginary_modes": false, "highest_frequency_cm-1": 967, "optical_frequencies_at_gamma_cm-1": [126, 139, 146, 163, 183, 193, 207, 278, 298, 339, 346, 434, 434, 462, 494, 496, 508, 815, 870, 888, 929], "frequencies_at_zone_boundary_cm-1": {"q = (1/2, 1/2, 1/2)": [50, 103, 117, 120, 143, 161, 172, 174, 206, 224, 281, 314, 333, 343, 361, 426, 470, 507, 519, 535, 815, 873, 903, 940], "q = (0, 0, 1/2)": [80, 88, 108, 126, 140, 155, 167, 176, 203, 219, 277, 306, 331, 366, 432, 450, 462, 493, 502, 519, 821, 875, 890, 967], "q = (1/2, 1/2, 0)": [92, 94, 116, 122, 136, 158, 178, 186, 208, 220, 294, 322, 329, 351, 376, 428, 450, 493, 529, 548, 822, 875, 918, 932], "q = (1, 0, 0)": [95, 98, 107, 117, 125, 137, 146, 182, 201, 224, 297, 301, 331, 356, 418, 422, 431, 506, 509, 520, 816, 886, 886, 942], "q = (1, 0, 1/2)": [96, 110, 114, 125, 126, 140, 142, 151, 207, 228, 310, 311, 337, 344, 419, 420, 432, 513, 516, 522, 823, 879, 887, 940]}, "dispersion_cm-1": {"(ζ, 0, 0)": {"ζ = 0": [0, 0, 0, 126, 139, 146, 163, 183, 193, 207, 278, 298, 339, 346, 434, 434, 462, 494, 496, 508, 815, 870, 888, 929], "ζ = 1/4": [25, 35, 81, 127, 141, 150, 154, 187, 192, 224, 289, 305, 340, 349, 430, 443, 455, 498, 508, 528, 830, 888, 892, 931], "ζ = 1/2*": [65, 72, 115, 117, 136, 139, 174, 180, 194, 214, 295, 316, 340, 363, 420, 428, 441, 510, 513, 521, 820, 886, 894, 936], "ζ = 3/4*": [91, 93, 110, 120, 126, 139, 155, 178, 201, 221, 300, 307, 347, 350, 419, 420, 433, 511, 512, 521, 818, 887, 890, 940], "ζ = 1": [95, 98, 107, 117, 125, 137, 146, 182, 201, 224, 297, 301, 331, 356, 418, 422, 431, 506, 509, 520, 816, 886, 886, 942]}, "(0, ζ, 0)": {"ζ = 0": [0, 0, 0, 126, 139, 146, 163, 183, 193, 207, 278, 298, 339, 346, 434, 434, 462, 494, 496, 508, 815, 870, 888, 929], "ζ = 1/4*": [27, 45, 91, 130, 142, 152, 164, 172, 193, 213, 282, 304, 336, 353, 397, 432, 460, 495, 504, 527, 815, 870, 896, 929], "ζ = 1/2*": [57, 85, 121, 129, 141, 148, 162, 183, 212, 215, 293, 309, 333, 348, 367, 426, 452, 499, 516, 538, 816, 874, 903, 932], "ζ = 3/4*": [83, 108, 115, 123, 125, 143, 162, 183, 198, 214, 299, 308, 335, 356, 383, 423, 439, 503, 518, 529, 816, 879, 897, 939], "ζ = 1": [95, 98, 107, 117, 125, 137, 146, 182, 201, 224, 297, 301, 331, 356, 418, 422, 431, 506, 509, 520, 816, 886, 886, 942]}, "(0, 0, ζ)": {"ζ = 0": [0, 0, 0, 126, 139, 146, 163, 183, 193, 207, 278, 298, 339, 346, 434, 434, 462, 494, 496, 508, 815, 870, 888, 929], "ζ = 1/8*": [27, 30, 58, 125, 141, 144, 159, 183, 190, 211, 281, 301, 338, 349, 434, 436, 463, 495, 496, 510, 815, 872, 889, 934], "ζ = 1/4*": [54, 56, 103, 121, 141, 152, 154, 182, 182, 218, 286, 306, 335, 356, 433, 442, 463, 495, 497, 514, 817, 874, 890, 947], "ζ = 3/8*": [74, 77, 113, 122, 140, 154, 172, 176, 184, 221, 282, 306, 332, 363, 432, 448, 462, 493, 500, 517, 820, 875, 890, 961], "ζ = 1/2": [80, 88, 108, 126, 140, 155, 167, 176, 203, 219, 277, 306, 331, 366, 432, 450, 462, 493, 502, 519, 821, 875, 890, 967]}}, "density_of_states": {"bin_width_cm-1": 50, "percent_of_modes": [1, 6, 16, 12, 6, 4, 10, 5, 7, 5, 11, 0, 0, 0, 0, 0, 4, 6, 6, 0]}, "mean_frequency_cm-1": 379, "mean_frequency_by_element_cm-1": {"Ni": 171, "Co": 176, "Si": 564, "O": 486}, "debye_temperature_of_the_mean_frequency_K": 727, "widest_gap_cm-1": 267, "branch_groups": [{"branches": 10, "range_cm-1": [0, 232], "kinetic_energy_percent": {"Co": 51, "Ni": 27, "O": 18}}, {"branches": 7, "range_cm-1": [276, 470], "kinetic_energy_percent": {"O": 73, "Co": 12, "Si": 11}}, {"branches": 3, "range_cm-1": [492, 548], "kinetic_energy_percent": {"O": 77, "Si": 18}}, {"branches": 1, "range_cm-1": [815, 823], "kinetic_energy_percent": {"O": 85, "Si": 14}}, {"branches": 2, "range_cm-1": [870, 918], "kinetic_energy_percent": {"O": 68, "Si": 32}}, {"branches": 1, "range_cm-1": [929, 967], "kinetic_energy_percent": {"O": 57, "Si": 43}}], "zero_point_energy_meV_per_atom": 70.5, "vibrational_free_energy_meV_per_atom": {"50 K": 70, "100 K": 69, "200 K": 59, "298 K": 41, "600 K": -47, "1000 K": -219}, "vibrational_entropy_J_per_K_mol_atoms": {"50 K": 1.4, "100 K": 5.4, "200 K": 13.6, "298 K": 20.3, "600 K": 34.9, "1000 K": 47.0}, "isochoric_heat_capacity_J_per_K_mol_atoms": {"50 K": 3.4, "100 K": 8.5, "200 K": 15.1, "298 K": 18.6, "600 K": 22.7, "1000 K": 24.1}, "isochoric_specific_heat_at_298_K_J_per_g_K": 0.553, "mean_on_site_force_constant_N_per_m": {"Ni": 138, "Co": 134, "Si": 675, "O": 279}, "rms_displacement_along_one_axis_at_298_K_Å": {"Ni": 0.091, "Co": 0.089, "Si": 0.074, "O": 0.088}, "rms_displacement_along_one_axis_at_0_K_Å": {"Ni": 0.046, "Co": 0.045, "Si": 0.042, "O": 0.056}, "rms_displacement_by_axis_at_298_K_Å": {"Ni": {"a": 0.098, "b": 0.074, "c": 0.093}, "Co": {"a": 0.091, "b": 0.086, "c": 0.086}, "Si": {"a": 0.082, "b": 0.066, "c": 0.07}, "O": {"a": 0.093, "b": 0.081, "c": 0.085}}}, "ground_state": {"method": "r²SCAN+U", "program": "dft", "energy_above_hull_meV_per_atom": 286, "magnetic_order": "ferromagnetic", "kind_of_order_is_decided_in_this_method": false}, "notes_on_the_results": {"notes": ["For the interpolation, each force constant is shared among its pair's periodic images, with weights that fall as the seventh power of their distance, and the shares are then adjusted to meet Born and Huang's conditions of rotational invariance and zero stress. That leaves the modes at the superlattice's own wavevectors as they were calculated.", "Calculated apart, the lowest mode is 25 cm⁻¹ at q = (1/4, 0, 0), where the interpolation gives 32.", "With so small a gap the electrons are smeared by 0.15 eV, as a metal's are, which can put some of them across it.", "The band gap in r²SCAN+U is too small for Born charges, so the LO–TO splitting is left out near Γ, and the top of each band of modes may be too low. So may the highest frequency, and any gap between the bands may be too wide or not be real.", "The zone's boundary is listed only where a wave doubles the cell. The softest mode there has 55% of its kinetic energy on Co, 29% on O and 14% on Si.", "The forces are those of its calculated ferromagnetic order at 0 K.", "Its d or f orbitals are ordered, and how its modes split depends on which of their states the search found.", "The dispersion's lines are in the reciprocal axes of the conventional cell, and run from Γ up to the wave that doubles the primitive cell. A point with * is interpolated, which is least sure for the lowest branches, and can make a real mode imaginary, or an imaginary one real. On a superlattice under 10 Å across, a low mode with * can be off by half or more, as one was in our test of HfVGe. Without the LO–TO splitting, its longitudinal modes may be too low at ζ = 0, and any interpolated point is less sure.", "The remaining notes are on the crystal's structure and ground state.", "The crystal's relaxation began in space group Fmm2 with 8 atoms in the primitive cell, and didn't keep that symmetry.", "The lowest calculated mixture of competing phases rests on the fitted energy of Ni, with which that metal's compounds are usually off by 0.1 eV for each of its atoms, and seldom by over 0.3. Alloys and other metal-rich compounds of Ni are left out in r²SCAN+U, and one of them might lower the mixture.", "The magnetic order is undecided, since an order that lay near or below parallel spins in rougher runs has no final run on this structure.", "The gap depends on the magnetic order: on the k-points of the final runs in r²SCAN+U, an order with opposed spins at +3.7 meV per Ni or Co atom has a gap about 0.7 eV wider than the given order's."]}, "run_times": {"this_property": ["r²SCAN+U single point, 129 runs (spin-polarised): from 64 s (16 atoms, 512 k-points) to 12 min (64 atoms, 140 k-points) on 16 vCPUs (AMD EPYC), summing to 7.0 h.", "r²SCAN+U single point, 7 runs (64 atoms, 140 k-points, spin-polarised): 4.2 to 5.7 min each on 32 vCPUs (AMD EPYC), summing to 35 min.", "phonopy, phonon spectrum and thermal properties from given force constants (8 atoms): 2 s on 4 vCPUs (Intel Xeon).", "phonopy, phonon spectrum and thermal properties from given force constants (8 atoms): 1 s on 1 vCPU (Intel Xeon).", "phonopy, phonon density of states from given force constants (8 atoms): 1 s on 1 vCPU (Intel Xeon).", "phonopy, phonon dispersion from given force constants (8 atoms): 1 s on 1 vCPU (Intel Xeon).", "Together these used 131 vCPU-hours."]}}